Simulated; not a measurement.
{"formula": "Na5CuO2S", "space_group": "P4/mmm", "property": "Seebeck coefficient against doping and temperature", "of": {"carriers": "holes"}, "method": {"name": "Boltzmann equation at a constant relaxation time, on r²SCAN's bands with spin–orbit coupling", "program": "The DFT code and BoltzTraP2 26.3.1", "known_error": "In our only tests with gaps over 1 eV in r²SCAN, on three oxides and TiCoSb, whose gaps reach 2.2 eV, it fell short of all 14 measured coefficients, typically by a third. Our checks add no k-points between the lines that a note describes, so a value can occasionally be off by several times what they show, above all where many bands cross near an edge, as in a supercell."}, "notes": ["Each mass is that of one parabolic band with as many holes and the same conductivity or Seebeck coefficient.", "The values without an axis are for grains of all orientations side by side.", "While one sign of carrier conducts, the coefficient depends on how the relaxation time changes with energy, and not on its length. The second set of values has scattering in proportion to the density of states, which in doped crystals missed measurements by more, nearly always falling short, and sometimes had the wrong sign.", "Doping only moves the Fermi level in the static crystal's bands, which is crude at 10²¹ per cm³. Phonon drag and polarons are left out, and whether the crystal can be so doped or so heated isn't calculated.", "The remaining notes are on the crystal's structure and ground state.", "r²SCAN puts Cu's and Ag's filled d levels too high, so such a compound's gap is typically 0.6 to 1.1 eV too narrow, and can close."], "caution": "Some of these results are doubtful; see the notes after them.", "structure": {"cell": {"a": 4.519, "c": 8.097}, "sites": [["Na", "1a", 0, 0, 0], ["Na", "4i", 0, 0.5, 0.2397], ["Cu", "1b", 0, 0, 0.5], ["O", "2g", 0, 0, 0.2797], ["S", "1c", 0.5, 0.5, 0]], "relaxed_in": "r²SCAN", "starting_structure": "a measured one from the Crystallography Open Database"}, "values": {"net_doping_per_cm3": [1e+18, 1e+19, 1e+20, 1e+21], "seebeck_coefficient_microvolt_per_K": {"300 K": [725, 527, 334, 167], "600 K": [831, 632, 434, 241], "900 K": [858, 660, 462, 263]}, "seebeck_coefficient_with_scattering_by_density_of_states_microvolt_per_K": {"300 K": [621, 423, 229, 62], "600 K": [752, 554, 357, 168], "900 K": [805, 612, 414, 220]}, "seebeck_coefficient_by_axis_microvolt_per_K": {"a": {"300 K": [723, 525, 333, 171], "600 K": [830, 631, 433, 239], "900 K": [855, 657, 459, 260]}, "c": {"300 K": [727, 529, 335, 163], "600 K": [832, 634, 436, 242], "900 K": [862, 663, 465, 267]}}, "conductivity_over_relaxation_time_1e18_per_ohm_m_s": {"300 K": [0.003, 0.029, 0.28, 2.2], "600 K": [0.0014, 0.014, 0.14, 1.3], "900 K": [0.001, 0.01, 0.099, 0.94]}, "conductivity_over_relaxation_time_by_axis_1e18_per_ohm_m_s": {"a": {"300 K": [0.0023, 0.023, 0.22, 1.6], "600 K": [0.0011, 0.011, 0.11, 0.99], "900 K": [0.00076, 0.0075, 0.075, 0.71]}, "c": {"300 K": [0.0043, 0.043, 0.42, 3.2], "600 K": [0.0021, 0.021, 0.21, 1.9], "900 K": [0.0015, 0.015, 0.15, 1.4]}}, "fermi_level_below_the_valence_band_top_eV": {"300 K": [-0.15, -0.09, -0.03, 0.03], "600 K": [-0.39, -0.27, -0.15, -0.03], "900 K": [-0.64, -0.46, -0.28, -0.1]}, "conductivity_mass_in_electron_masses": {"300 K": [9.5, 9.6, 10, 13], "600 K": [20, 20, 20, 22], "900 K": [28, 28, 28, 30]}, "seebeck_mass_in_electron_masses": {"300 K": [6.0, 6.0, 6.2, 7.2], "600 K": [6.8, 6.8, 6.8, 6.8], "900 K": [5.6, 5.6, 5.6, 5.4]}, "highest_power_factor_over_relaxation_time_1e10_W_per_m_K2_s": {"300 K": 6.0, "600 K": 7.5, "900 K": 6.5}, "doping_at_that_power_factor_per_cm3": {"300 K": 1e+21, "600 K": 1e+21, "900 K": 1e+21}, "seebeck_coefficient_at_that_power_factor_microvolt_per_K": {"300 K": 167, "600 K": 241, "900 K": 263}, "gap_of_these_bands_eV": 1.99}, "ground_state": {"method": "r²SCAN", "program": "dft", "energy_above_hull_meV_per_atom": 0, "magnetic_order": "none"}, "notes_on_the_results": {"notes": ["The holes are so heavy that they may hop rather than move in bands, which the calculation assumes.", "The bands have a gap of 1.99 eV, against a gap of 2.03 eV without spin–orbit coupling.", "Within 0.3 eV of their top, the valence bands have maxima at Z (one valley), at Z (one valley, 0.08 eV lower) and at A (one valley, 0.17 eV lower). Valleys with a barrier of under 15 meV between them count as one. Where two bands cross, the interpolation can make the crossing look like a valley.", "The sums count the calculated bands' states within 1.2 eV of the band edges, with BoltzTraP2's limit on the Fermi function's argument (fd._FD_XMAX) set to 60. For the second set, our script finds the mean squared velocity at each energy in bins of 0.005 meV, on up to eight randomly shifted k-meshes.", "BoltzTraP2 interpolated the bands from 227 k-points that symmetry leaves distinct, and misses further points near the edges by about 1 meV. The crystal's lattice planes lie up to 8.1 Å apart, so each k-point near a band edge was put on a line of 12 across the zone, at right angles to those planes. As a check, the sums were repeated with lines of half as many, and with a Fourier series that is smoother from one line to the next, each time with other random shifts. That changes the given tables of Seebeck coefficients and conductivities by 2% or less, with a coefficient's size taken as at least 86 μV/K and at most 500.", "The highest power factor is sought among the dopings of 10¹⁷ to 10²¹ per cm³ that give the coefficient the carriers' own sign, and leave the Fermi level within 0.5 eV of the gap. At 300, 600 and 900 K it is still rising at one of those limits."]}, "run_times": {"this_property": ["r²SCAN+SOC single point with band energies, 3 runs (9 atoms, 75 k-points): from 7 s (bands at 32 k-points) to 9 s (bands at 60 k-points) on 16 vCPUs (AMD EPYC), summing to 23 s.", "r²SCAN+SOC single point with band energies (9 atoms, 75 k-points, bands at 165 k-points): 35 s on 4 vCPUs (Intel Xeon).", "BoltzTraP2, band interpolation and Boltzmann transport, 3 runs (9 atoms, 5 bands): from 12 s (150 irreducible k-points) to 19 s (227 irreducible k-points) on 4 vCPUs (AMD EPYC), summing to 45 s.", "BoltzTraP2, band interpolation and search for valleys (9 atoms, 5 bands, 68 irreducible k-points): 2 s on 4 vCPUs (Intel Xeon).", "Together these used 12 vCPU-minutes."]}}